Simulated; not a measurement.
{"formula": "CaWB4", "space_group": "P6/mmm", "property": "electric field gradients and quadrupole couplings", "method": {"name": "r²SCAN", "program": "dft", "known_error": "In our tests on 74 crystals, 83 quadrupole couplings of various elements lay typically 10% from the measured ones, and within 25% four times in five, though small ones can be far off."}, "notes": ["The gradients are for atoms at rest. Vzz is the tensor's principal value of largest size. A coupling is the size of eQVzz/h, for the isotope's tabulated quadrupole moment Q (Stone, IAEA, INDC(NDS)-0833, 2021).", "Spin–orbit coupling is left out, which can move the gradients at and beside W. In our tests it moved some heavy elements' by next to nothing, and Bi's in Bi₂Se₃ by over half.", "We haven't compared a gradient at W with measurement, so the known error doesn't cover it."], "caution": "Some of these results are doubtful; see the notes after them.", "values": {"sites": {"Ca": {"Vzz_1e21_V_per_m2": -2.39, "asymmetry": 0.0, "isotope": "43Ca", "quadrupole_coupling_size_MHz": 2.36, "highest_NQR_line_MHz": 0.506}, "W": {"Vzz_1e21_V_per_m2": -3.89, "asymmetry": 0.0}, "B": {"Vzz_1e21_V_per_m2": 0.34, "asymmetry": 0.0, "Vzz_axis": "along c", "isotope": "11B", "quadrupole_coupling_size_MHz": 0.332, "highest_NQR_line_MHz": 0.166}}}, "structure": {"cell": {"a": 3.058, "c": 7.393}, "sites": [["Ca", "1a", 0, 0, 0], ["W", "1b", 0, 0, 0.5], ["B", "4h", "1/3", "2/3", 0.2776]], "relaxed_in": "r²SCAN", "starting_structure": "a calculated one from the Open Quantum Materials Database"}, "ground_state": {"method": "r²SCAN", "program": "dft", "energy_above_hull_meV_per_atom": 83, "magnetic_order": "none"}, "notes_on_the_results": {"notes": ["By Löwdin's projections, B's p orbital along the axis of Vzz holds 0.90 electrons, and the two across it 0.85 each on average. These counts move charge from anions to cations, so they compare only between sites with like neighbours, and to about 0.03 electron. In our tests an imbalance of under 0.2 electron followed the gradient poorly.", "At Ca and W, a coarser mesh of k-points may change the gradient by up to a quarter, or by 0.04 × 10²¹ V/m² where it is small."]}, "run_times": {"this_property": ["r²SCAN single point with electric field gradients, 2 runs (6 atoms): 15 s (3,969 k-points) and 21 s (8,019 k-points) on 4 vCPUs (Intel Xeon).", "r²SCAN single point (6 atoms, 1,792 k-points): 10 s on 4 vCPUs (Intel Xeon).", "Together these used 3.1 vCPU-minutes."]}}